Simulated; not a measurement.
{"formula": "ZrOS", "space_group": "P2_13", "property": "surface energy and band edges", "of": {"face": "(1 1 1)", "terminations": ["3 S, with 3 Zr at 0.86 Å beneath it as cut", "3 O, with Zr at 0.43 Å beneath it as cut"]}, "method": {"name": "r²SCAN on a slab, with HSE06 for the band edges that are marked so", "program": "dft", "known_error": "In our tests on ten faces, ionisation energies were on average 0.4 eV off in HSE06 and 0.8 in r²SCAN, and up to 1.1 and 1.7 too low (MgO), and seven faces' affinities 0.3 and 0.4 eV off on average, and up to 0.9 and 1.2; the surface energy is untested."}, "notes": ["The cut breaks 7.1 Zr–S (2.59 to 2.74 Å) and 5.3 Zr–O (2.09 Å) bonds per nm², for the two new faces together.", "The slab's two sides differ, so its energy and stress are their means, and any pair of numbers is in the order of the terminations.", "The slab is bare and stoichiometric. A learned potential (PET-OMat) chose its cut and starting positions, from which r²SCAN relaxed it, with its middle held. A reconstruction may have been missed.", "The remaining notes are on the crystal's structure and ground state.", "The gap in r²SCAN is typically 20 to 30% too narrow, by our tests."], "structure": {"cell": {"a": 5.723}, "sites": [["Zr", "4a", 0.3213, 0.3213, 0.3213], ["O", "4a", 0.905, 0.905, 0.905], ["S", "4a", 0.5821, 0.5821, 0.5821]], "relaxed_in": "r²SCAN", "starting_structure": "a measured one from the Crystallography Open Database", "slab": {"atoms": 72, "thickness_A": 19.8, "surface_cell": {"a": 8.09, "b": 8.09, "gamma": 60.0}}}, "values": {"mean_surface_energy_J_per_m2": 0.85, "ionisation_energy_eV": [7.14, 6.34], "electron_affinity_eV": [4.3, 3.49], "ionisation_energy_hse06_eV": [7.54, 6.77], "electron_affinity_hse06_eV": [4.0, 3.23], "mean_tensile_surface_stress_averaged_over_directions_N_per_m": 2.8, "outer_atoms_move_out_from_slab_middle_A": [{"S": 0.09}, {"O": -0.01}]}, "ground_state": {"method": "r²SCAN", "program": "dft", "energy_above_hull_meV_per_atom": 0, "magnetic_order": "none"}, "notes_on_the_results": {"notes": ["The remaining notes are on the crystal's structure and ground state.", "An estimate puts this formula's other structure higher. It rests on a stored DFT result in the DFT code's r²SCAN+rVV10, shifted by a fit to the scale of the DFT code's r²SCAN. Only the shift depends on a structure that a learned potential relaxed."]}, "run_times": {"this_property": ["The learned potential PET-OMat, first guess at the structure, which DFT may not use (12 atoms): 14 s on 4 vCPUs (AMD EPYC).", "The learned potential PET-OMat, screening and relaxations of candidate slabs, 3 runs (at most 128 atoms): from 84 s (1 face) to 6.0 min (9 faces) on 16 vCPUs (AMD EPYC), summing to 9.2 min.", "r²SCAN single point, 7 runs (cell with vacuum): from 15 s (36 atoms, 12 k-points) to 47 s (72 atoms, 8 k-points) on 16 vCPUs (AMD EPYC), summing to 2.9 min.", "r²SCAN single point, 6 runs: from 11 s (12 atoms, 72 k-points) to 31 s (48 atoms, 3 k-points, cell with vacuum) on 4 vCPUs (AMD EPYC), summing to 2.2 min.", "r²SCAN relaxation in a fixed cell, 6 runs (cell with vacuum): from 19 s (48 atoms, 4 k-points, 5 steps) to 2.8 min (72 atoms, 6 k-points, 6 steps) on 16 vCPUs, summing to 4.8 min.", "r²SCAN single point with band energies, 3 runs (cell with vacuum): from 49 s (72 atoms, 9 k-points, bands at 8 k-points) to 90 s (72 atoms, 8 k-points, bands at 18 k-points) on 16 vCPUs (AMD EPYC), summing to 3.3 min.", "r²SCAN single point with band energies (12 atoms, 54 k-points, bands at 1 k-point): 8 s on 4 vCPUs (AMD EPYC).", "HSE06 single point with band energies (12 atoms, 54 k-points, bands at 3 k-points): 23 s on 16 vCPUs (AMD EPYC).", "HSE06 single point, 3 runs (cell with vacuum): from 4.8 min (48 atoms, 4 k-points) to 7.8 min (36 atoms, 6 k-points) on 16 vCPUs (AMD EPYC), summing to 20 min.", "Together these used 11 vCPU-hours.", "These runs were for 3 cuts of its faces together."]}}